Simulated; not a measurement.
{"formula": "Zr6IrBi2", "space_group": "P-62m", "property": "optical response and colour of a metal", "method": {"name": "r²SCAN", "program": "dft", "known_error": "In our tests on 21 metals, its reflectance near 633 nm missed the measured one by 4 percentage points in the median, but by 19 to 28 in copper, TiN and AuAl₂, and in an earlier test by 38 in VN."}, "notes": ["The spectrum is that of independent particles, without local fields or spin–orbit coupling. The free electrons' damping isn't calculated, but taken as 0.1 eV. The transitions between bands are smeared by 0.1 eV, and their lifetimes, which would smooth peaks and dips, are left out.", "A reflectance is a flat surface's at normal incidence, and the colour is that of its mirror reflection in daylight. They and ε are means over polarisations. The film is free-standing and has that mean ε, and the sunlight is AM1.5G. The sphere is far smaller than the wavelength, and a value for a range is a mean over photon energy. The dip is the lowest clear local minimum from 390 to 750 nm, and its place is only rough.", "The lowest plasmon is taken as the first energy at which ε₁ rises through zero with an ε₂ under 2, or under 5 if that zero is sharp. The strongest peak of energy loss can lie far higher. Over 8 eV ε₁ often grazes zero, so the plasmon can be many eV wide, and another zero could have counted. Its energy hasn't been tested against measurement."], "structure": {"cell": {"a": 7.981, "c": 3.693}, "sites": [["Zr", "3f", 0.3986, 0, 0], ["Zr", "3g", 0.7549, 0, 0.5], ["Ir", "1a", 0, 0, 0], ["Bi", "2d", "1/3", "2/3", 0.5]], "relaxed_in": "r²SCAN", "starting_structure": "a calculated one from the Open Quantum Materials Database"}, "values": {"unscreened_plasma_energy_of_free_electrons_eV": 3.31, "least_unscreened_plasma_energy_over_polarisations_eV": 2.02, "polarisation_of_plasmon_and_onset": "along c", "lowest_plasmon_eV": 16.29, "interband_onset_eV": null, "reflectance_percent": {"450 nm": 46, "550 nm": 53, "633 nm": 54, "650 nm": 55}, "permittivity_at_633_nm": {"ε1": 0.66, "ε2": 21}, "dip_in_reflectance": {"wavelength_nm": 390, "reflectance_percent": 42}, "interband_ε2": {"0.5 eV": 52, "0.75 eV": 39, "1 eV": 28, "1.25 eV": 29, "1.5 eV": 30, "2 eV": 20, "3 eV": 13, "5 eV": 11}, "colour_CIELAB": {"L*": 78, "a*": -1, "b*": 5, "C*": 6}, "sunlight_absorbed_by_an_opaque_piece_percent": 45, "daylight_through_a_10_nm_film_percent": 23, "width_of_hyperbolic_range_eV": 0.0, "absorption_of_a_small_sphere_in_water_um2_per_um3": {"400 to 700 nm": 15, "700 to 1350 nm": 4.5}, "mean_interband_ε2_from_800_to_2500_nm": 34}, "ground_state": {"method": "r²SCAN", "program": "dft", "energy_above_hull_meV_per_atom": 0, "magnetic_order": "none"}, "notes_on_the_results": {"notes": ["The free electrons' plasma energy is 3.31 eV (2.0 across c and 5.0 along c). The plasmon is given for light polarised along c, where the crystal conducts best. That polarisation's ε₁ first rises through zero at 1.01 eV, but with an ε₂ of 27 that is too damped to count as a plasmon. The lowest zero that is sharp, or has little loss, is the plasmon at 16.29 eV.", "Up to 8 eV, the mean ε₂ of the transitions between bands has a local peak of 16 at 4.0 eV. For light polarised along c, the ε₂ of the transitions between bands is already over 1 at 0.3 eV, the lowest energy that is looked at, so no onset is given. A clear window, in which it stays under 1 just above the plasmon, is looked for only where the plasmon lies under 5 eV.", "At 633 nm, by axis, ε is 2.8 + 21i across c and −3.7 + 21i along c. Depending on the polarisation, it reflects 52% across c and 58% along c, a contrast of 6 points.", "The absorption of a small sphere of it in water has no strong, clear peak between 0.5 and 5 eV, but rises to 49 μm² per μm³ by 5 eV. The sphere's plasmon needs ε₁ near −3.5 and a small ε₂.", "From 1.45 eV to 3.01 eV, ε₁ is negative for one polarisation and positive for another, and that is the widest of several such stretches. But to count as hyperbolic it has to be larger in size than ε₂ in both, and no such range is 0.05 eV wide. Within that stretch it comes nearest at 2.16 eV, where ε is 3.7 + 20i across c and −3.6 + 19i along c."]}, "run_times": {"this_property": ["r²SCAN single point with independent-particle optics (9 atoms, 432 k-points, 155 bands, k·p interpolation between the k-points): 2.7 min on 4 vCPUs (AMD EPYC)."]}}